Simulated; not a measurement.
{"formula": "RbLaCu2F8", "space_group": "I422", "property": "refractive index and optical absorption", "method": {"name": "r²SCAN by independent particles, moved to HSE06's gap, without excitons, local fields, phonons or spin–orbit coupling", "program": "dft", "known_error": "We have no test on magnets, and in our tests on 54 other crystals with direct gaps over 1.2 eV, it missed the refractive index measured below the gap by 3% on average."}, "notes": ["The onsets share the error of HSE06's gap. In our tests on 44 magnetic insulators of 3d metals, HSE06 missed the measured gap, mostly an edge of absorption, by 0.7 eV on average, and was usually too wide.", "The remaining notes are on the crystal's structure and ground state.", "r²SCAN can choose the wrong magnetic order, or give one to a crystal that really has none."], "caution": "Some of these results are doubtful; see the notes after them.", "values": {"refractive_index_at_long_wavelengths": 1.48, "electronic_permittivity": 2.2, "refractive_index_at_589_nm": 1.49, "refractive_index_at_589_nm_by_polarisation": {"across c": 1.49, "along c": 1.51}, "birefringence_at_long_wavelengths": 0.018, "birefringence_at_589_nm": 0.019, "abbe_number": 79, "onset_of_direct_absorption_at_1_per_μm_eV": 5.55, "onset_above_band_gap_eV": 0.08, "onset_of_direct_absorption_at_10_per_μm_eV": 5.61, "direct_absorption_at_589_nm_per_μm": 0, "efficiency_of_an_ideal_solar_cell_0.5_μm_thick_by_direct_absorption_percent": 0.0}, "structure": {"cell": {"a": 5.922, "c": 10.602}, "sites": [["Rb", "2a", 0, 0, 0], ["La", "2b", 0, 0, 0.5], ["Cu", "4d", 0, 0.5, 0.25], ["F", "16k", 0.135, 0.3134, 0.6274]], "relaxed_in": "r²SCAN", "starting_structure": "a calculated one, made by putting other elements into a structure from the Materials Project or the Crystallography Open Database and relaxing it with the learned potential PET-OMat"}, "ground_state": {"method": "r²SCAN", "program": "dft", "energy_above_hull_meV_per_atom": 45, "magnetic_order": "antiferromagnetic"}, "notes_on_the_results": {"notes": ["Every transition is moved up by 2.98 eV, which makes the least direct gap 5.55 eV, as in HSE06. The band gap in HSE06 is 5.46 eV, and without phonons nothing is absorbed between the two.", "The transition across r²SCAN's least direct gap is forbidden or nearly so: its Kane energy 2|p|²/m is under 0.01 eV. No transition at that point up to 3.0 eV higher has a mean Kane energy of 1 eV. But absorption is strong just above that gap, so the transition across the least direct gap doesn't describe the edge.", "Up to 13 eV, the mean ε₂, smoothed by 0.1 eV, has peaks of 0.69 at 7.6 eV, 0.97 at 8.5 eV, 1.9 at 9.0 eV and 1.0 at 11.0 eV.", "The shift exceeds the gap that it corrects, so the strength of the absorption near the edge is uncertain. Where that absorption is strong, the index is uncertain too, even at long wavelengths. In a magnet one shift for all transitions is crude, and those within an ion's own shell, which colour many such crystals, are missing. r²SCAN misplaces the f levels of La, so the transitions from or to them are unreliable.", "The remaining notes are on the crystal's structure and ground state.", "Without a U, the gap in r²SCAN of a compound with moments on an open d shell can be several times too narrow."]}, "run_times": {"this_property": ["HSE06 single point with band energies (24 atoms, 18 k-points, bands at 7 k-points, spin-polarised): 46 s on 16 vCPUs (AMD EPYC).", "r²SCAN single point with independent-particle optics (24 atoms, 100 k-points, 50-point k-mesh for the optics, 215 bands, k·p interpolation between the k-points, spin-polarised): 66 s on 16 vCPUs (Intel Xeon).", "r²SCAN single point with independent-particle optics (24 atoms, 100 k-points, 1 k-point for the optics, 64 empty bands, spin-polarised): 65 s on 16 vCPUs (Intel Xeon).", "Together these used 47 vCPU-minutes."]}}